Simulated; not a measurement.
{"formula": "CO2", "space_group": "Pa-3", "property": "orbital make-up of the electronic states", "method": {"name": "r²SCAN+rVV10, with Löwdin's projections of the states", "program": "our DFT code", "known_error": "In our tests on 61 crystals, our DFT code and VASP agreed within 0.05 eV on a centre and 1 point on a share nine times in ten, but another choice of orbitals often changes a share by 10 to 60% of itself, and typically moves a centre by 0.1 eV, or by 0.3 for an early metal's d and 0.7 for a metal's p."}, "notes": ["Our DFT code projects the states on free atoms' orbitals, made orthogonal by Löwdin's method, and our own script averages over energy, so counts and shares are approximate.", "A shell's centre is the mean energy of the middle 80% of its filled states, over all its element's atoms, and its marks are the means around their 10% and 90% points. Its count includes its share of the bonds, so a formally empty shell has one too.", "What a shell has below the lowest energy that is counted, as in the 2s bands of N, O and F, is left out, so its count can be short.", "Energies are from the valence-band top, and states are counted down to −12 eV. A shell may have gaps between its marks, so its centre is a mean and needn't be a level. Weight in a distant band can pull a mark far out, and the centre too.", "The shares of the highest filled and the lowest empty state are means over any states that are degenerate with them. Those within 0.3 eV can differ, since a flatter band nearby can outweigh that state.", "The remaining notes are on the crystal's structure and ground state.", "In a crystal of molecules, the gap in r²SCAN+rVV10 was typically 35 to 45% narrower than by G₀W₀ in our tests."], "caution": "Some of these results are doubtful; see the notes after them.", "structure": {"cell": {"a": 5.442}, "sites": [["C", "4a", 0, 0, 0], ["O", "8c", 0.1231, 0.1231, 0.1231]], "relaxed_in": "r²SCAN+rVV10", "starting_structure": "a measured one from the Crystallography Open Database"}, "values": {"filled_shells": {"C 2p": {"electrons_per_atom": 1.7, "centre_eV": -4.11, "lower_mark_eV": -5.1, "upper_mark_eV": -3.6}, "O 2p": {"electrons_per_atom": 4.5, "centre_eV": -2.64, "lower_mark_eV": -5.5, "upper_mark_eV": -0.2}}, "shares_within_0.3_eV_of_the_valence_band_top_percent": {"O 2p": 99, "the rest": 1}, "shares_within_0.3_eV_of_the_conduction_band_bottom_percent": {"O 2p": 9, "C 2p": 1, "the rest": 90}, "shares_of_the_highest_filled_state_percent": {"O 2p": 99, "the rest": 1}, "shares_of_the_lowest_empty_state_percent": {"O 2p": 9, "the rest": 91}}, "ground_state": {"method": "r²SCAN+rVV10", "program": "our DFT code", "energy_above_hull_meV_per_atom": 0, "magnetic_order": "none"}, "notes_on_the_results": {"notes": ["The rest of the states lies in shells that aren't named, such as most elements' outer s, or in no orbital, as between the atoms. At the conduction-band bottom it is so large that the named shells are a poor description.", "The remaining notes are on the crystal's structure and ground state.", "Its volume ends 9% smaller than in the measured structure from which it began. The calculation leaves out thermal and zero-point expansion."]}, "run_times": {"this_property": ["Our DFT code, r²SCAN+rVV10 single point with density of states (12 atoms, 5×5×5 k-mesh, 10×10×10 k-mesh for the density of states): 6 s on 16 vCPUs (AMD EPYC)."]}}